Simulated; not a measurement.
{"material": "amorphous SiO₂/largely crystalline HfO₂ with an oxide layer of 75% Al and 25% Ag", "family": "dipole layers between amorphous silica and largely crystalline hafnia", "design": {"dopant": "Al", "codopant": "Ag", "share": 25}, "added_cations_1e14_per_cm2": {"Ag": 1.81, "Al": 5.44}, "method": "Learned potentials made this structure. NEP89 quenched the two films, and PET-MAD relaxed them, and then, with every mass set to 25 u, melted the middle of the stack at 5000 K, held it at 3200 K for 4.5 ps, cooled it to 1400 K in 9 ps and then to 100 K, and relaxed it. r²SCAN at 500 eV (PAW, Γ point, dipole correction) then relaxed it for up to 12 steps, towards 0.12 eV/Å. Atoms tagged 0 stayed where the potentials put them, and those tagged 2 moved as one body. The undoped stacks' and crystalline oxides' values were calculated beforehand in the DFT code, with the same PAW files. A threshold shift is the vacuum step of a blank, which is the same stack with a layer of HfO₂, less this stack's.", "check_against_measurements": "This method missed its check: for six elements, differences between mean shifts were 0.32 V off, where 0.25 was allowed and predicting no change gives 0.44. That supports a large change's direction, and not its size. The other quantities are unchecked. No measured shift was compared for Ag. Measured with Al alone, in other stacks: +40 mV for each 10¹⁴/cm² (Suarez-Segovia et al., IEEE Electron Device Letters), and +0.12 V for 0.56 nm of its oxide (Zheng et al., IEEE Transactions on Electron Devices, 2022).", "limits": "There is no silicon channel, gate metal or fixed charge, and the layer was put at the interface by hand. The potentials have no explicit long-range electrostatics. PET-MAD's energies favour large dipoles more than r²SCAN's do, so it probably exaggerates differences between layers. The slab's free faces can set its gap. The melt's height is fixed by an assumed volume for each oxide, which the added thickness mostly repeats.", "note": "This is one small glass. Its step scatters from glass to glass by 0.6 to 1.2 V, depending on the layer, so only the mean of many is a prediction. A state's shares are as the DFT code divides it among the atoms, and another division would give other shares.", "zero_of_the_shifts": "The blank only adds HfO₂ to HfO₂, which should shift nothing, yet its vacuum step lies 0.26 ± 0.05 V from that of the stack with no layer, for an unknown cause. So the zero of these shifts is unsure by about that much, and those from the blank were mostly more negative than the measured ones.", "threshold_shift_of_all_cells_V": {"mean": -0.353, "standard_error": 0.078, "cells": 125, "mean_from_the_stack_with_no_layer": -0.095}, "r2SCAN": {"vacuum_step_hafnia_less_silica_eV": -1.119, "slab_gap_eV": 3.942, "highest_filled_state_shares": {"O": 0.41, "Si": 0.01, "Hf": 0.02, "Al": 0.0, "Ag": 0.56}, "lowest_empty_state_shares": {"O": 0.46, "Si": 0.01, "Hf": 0.33, "Al": 0.01, "Ag": 0.19}, "threshold_shift_V": -0.171, "largest_force_left_eV_per_angstrom": 0.352, "dopants": {"Ag": {"effective_coordination_number": 5.19, "oxygen_bond_angstrom": 2.446, "share_of_its_oxygens_on_Si": 0.5, "share_of_its_oxygens_on_Hf": 0.67}, "Al": {"effective_coordination_number": 3.89, "oxygen_bond_angstrom": 1.757, "share_of_its_oxygens_on_Si": 0.47, "share_of_its_oxygens_on_Hf": 0.59}}, "Si_O_Si_bridges": 42, "oxygens_on_one_Si": 12, "O_O_bonds": 0}, "structure_from_the_learned_potentials": {"cell_angstrom": [10.5, 10.5, 29.0], "elements": "O Si O Si O O O Si Si Si Si O O O O O O O Si O O O O O O O O Si Si O O O Si Si Si Si O O O O O Si O Si Si O O Si O O O Si Si Si O O Si O O O O O O O O O O Si Si O O Si O O O Hf Hf O O O O Hf Hf O O Hf O O O Hf Hf O Hf O O O O O O Hf Hf Hf O Hf Hf O O O O O O O O O Hf Hf Hf O O O O Hf Hf O O O Hf O O Hf O Hf Hf O Hf O O O O Hf O O O O Al Al O O O Al Al O Ag O O Al O O O O Ag Al", "tags": "000111001000100001110011001000101100001100001110000111111100111110111110122111221122221221111121112222111211111111122221222222111121212122122222111111111111111111", "positions_angstrom": [[5.39, 8.342, 6.076], [2.246, 3.444, 6.16], [2.34, 6.485, 8.144], [8.615, 1.1, 13.168], [9.199, 5.241, 10.94], [9.582, 3.823, 15.43], [1.194, 2.421, 5.443], [0.856, 8.887, 6.659], [7.891, 4.527, 10.339], [4.861, 2.137, 6.775], [2.404, 6.354, 6.515], [0.125, 1.775, 7.768], [9.653, 9.481, 10.566], [1.341, 10.381, 6.221], [5.27, 7.155, 8.392], [6.27, 3.005, 6.787], [5.158, 4.375, 8.635], [3.206, 3.493, 10.272], [0.793, 1.427, 11.632], [5.7, 5.597, 13.777], [3.773, 2.955, 5.868], [7.704, 4.504, 8.67], [0.514, 1.449, 15.264], [3.601, 4.131, 12.823], [3.962, 6.274, 6.146], [1.108, 8.76, 8.256], [2.496, 8.17, 10.284], [6.443, 4.4, 7.64], [5.823, 9.786, 6.69], [7.312, 9.922, 6.101], [7.316, 0.327, 10.339], [1.628, 7.661, 5.92], [3.674, 8.229, 11.386], [7.045, 5.957, 12.918], [0.986, 2.712, 8.748], [5.941, 8.342, 9.248], [6.418, 5.698, 6.647], [5.719, 9.681, 8.319], [3.8, 3.579, 19.251], [0.441, 9.357, 17.34], [4.353, 1.982, 8.326], [0.433, 1.247, 6.264], [5.031, 0.62, 6.216], [8.786, 10.09, 6.654], [9.645, 2.187, 15.666], [9.792, 1.738, 12.216], [3.539, 9.485, 12.435], [1.553, 7.498, 9.158], [9.752, 8.802, 6.391], [9.444, 0.815, 5.802], [1.853, 4.984, 5.825], [2.544, 3.692, 11.762], [0.212, 5.138, 10.439], [8.377, 4.922, 15.458], [8.029, 2.93, 10.548], [1.087, 10.441, 12.285], [6.984, 1.789, 10.925], [5.522, 2.373, 10.577], [0.121, 3.906, 9.395], [8.699, 10.322, 8.269], [7.52, 8.302, 9.569], [5.101, 8.512, 10.624], [3.692, 6.884, 12.202], [0.419, 6.61, 9.826], [1.096, 1.669, 10.054], [2.088, 3.343, 7.759], [1.32, 4.751, 11.547], [8.349, 9.719, 9.703], [4.551, 3.097, 9.478], [6.846, 5.22, 11.433], [3.786, 5.829, 17.438], [5.295, 6.881, 6.79], [1.614, 1.906, 17.682], [7.856, 0.514, 23.553], [7.528, 9.264, 21.74], [4.667, 5.566, 19.283], [7.114, 9.356, 19.257], [0.969, 7.019, 15.956], [10.297, 0.519, 23.502], [5.0, 9.271, 21.544], [1.251, 0.333, 19.903], [0.133, 3.608, 18.047], [1.166, 4.014, 22.029], [2.605, 4.013, 23.555], [5.047, 7.519, 23.502], [9.002, 5.765, 23.129], [6.243, 4.063, 19.875], [7.856, 4.014, 23.557], [2.279, 2.264, 21.741], [5.389, 2.237, 19.316], [4.963, 0.064, 16.446], [9.043, 4.404, 18.991], [5.436, 5.812, 16.017], [3.256, 9.803, 17.55], [2.606, 0.514, 23.555], [6.906, 4.431, 15.885], [6.244, 10.13, 14.911], [3.862, 0.776, 19.694], [7.528, 2.266, 21.742], [3.751, 5.764, 23.13], [3.752, 9.263, 23.128], [6.416, 4.016, 22.03], [1.284, 4.722, 17.062], [8.021, 6.022, 18.784], [10.497, 9.307, 19.286], [2.278, 9.264, 21.74], [8.8, 10.298, 19.153], [3.483, 5.914, 15.019], [9.322, 8.323, 15.379], [5.329, 1.729, 17.393], [6.455, 0.611, 19.965], [1.087, 3.64, 19.826], [1.465, 9.398, 14.748], [0.185, 7.793, 12.905], [2.37, 2.114, 19.466], [1.165, 0.515, 22.029], [9.002, 2.265, 23.13], [10.297, 4.02, 23.499], [10.251, 2.272, 21.545], [1.515, 8.04, 19.784], [7.857, 7.514, 23.554], [1.166, 7.515, 22.027], [9.002, 9.264, 23.129], [2.606, 7.513, 23.553], [10.25, 9.274, 21.543], [10.25, 5.773, 21.543], [3.24, 9.177, 19.571], [8.808, 9.975, 13.164], [6.2, 5.847, 17.984], [7.487, 8.625, 14.536], [2.278, 5.763, 21.74], [1.654, 0.206, 16.406], [6.416, 7.515, 22.029], [6.384, 7.441, 15.649], [6.415, 0.514, 22.028], [7.158, 1.54, 12.538], [7.529, 5.764, 21.743], [10.297, 7.52, 23.5], [6.994, 7.445, 19.94], [3.751, 2.264, 23.131], [5.001, 2.27, 21.546], [5.046, 4.019, 23.502], [5.047, 0.516, 23.501], [5.0, 5.773, 21.545], [2.33, 5.888, 16.379], [0.44, 8.018, 14.567], [8.283, 5.51, 13.923], [1.935, 2.303, 12.368], [7.168, 7.581, 12.864], [9.947, 7.508, 16.84], [10.175, 9.238, 12.173], [4.207, 7.52, 19.549], [5.627, 10.25, 12.676], [6.108, 9.436, 17.636], [8.498, 1.591, 14.688], [2.47, 10.242, 13.592], [9.292, 7.641, 18.507], [8.842, 5.998, 16.67], [9.431, 2.112, 17.263], [3.334, 0.448, 15.052], [8.705, 2.072, 19.635], [3.998, 5.689, 13.358]]}, "structure_after_r2SCAN": {"cell_angstrom": [10.5, 10.5, 29.0], "elements": "O Si O Si O O O Si Si Si Si O O O O O O O Si O O O O O O O O Si Si O O O Si Si Si Si O O O O O Si O Si Si O O Si O O O Si Si Si O O Si O O O O O O O O O O Si Si O O Si O O O Hf Hf O O O O Hf Hf O O Hf O O O Hf Hf O Hf O O O O O O Hf Hf Hf O Hf Hf O O O O O O O O O Hf Hf Hf O O O O Hf Hf O O O Hf O O Hf O Hf Hf O Hf O O O O Hf O O O O Al Al O O O Al Al O Ag O O Al O O O O Ag Al", "tags": "000111001000100001110011001000101100001100001110000111111100111110111110122111221122221221111121112222111211111111122221222222111121212122122222111111111111111111", "positions_angstrom": [[5.39, 8.342, 6.076], [2.246, 3.444, 6.16], [2.34, 6.485, 8.144], [8.717, 1.015, 13.183], [9.221, 5.215, 10.95], [9.696, 3.633, 14.974], [1.194, 2.421, 5.443], [0.856, 8.887, 6.659], [7.934, 4.49, 10.308], [4.861, 2.137, 6.775], [2.404, 6.354, 6.515], [0.125, 1.775, 7.768], [9.719, 9.413, 10.504], [1.341, 10.381, 6.221], [5.27, 7.155, 8.392], [6.27, 3.005, 6.787], [5.158, 4.375, 8.635], [3.251, 3.47, 10.269], [0.848, 1.432, 11.625], [5.813, 5.608, 13.65], [3.773, 2.955, 5.868], [7.704, 4.504, 8.67], [0.844, 1.476, 15.102], [3.669, 4.177, 12.772], [3.962, 6.274, 6.146], [1.108, 8.76, 8.256], [2.512, 8.162, 10.269], [6.443, 4.4, 7.64], [5.823, 9.786, 6.69], [7.312, 9.922, 6.101], [7.38, 0.295, 10.398], [1.628, 7.661, 5.92], [3.682, 8.278, 11.371], [7.148, 5.941, 12.786], [0.986, 2.712, 8.748], [5.941, 8.342, 9.248], [6.418, 5.698, 6.647], [5.719, 9.681, 8.319], [4.378, 3.485, 19.138], [0.904, 9.513, 17.286], [4.353, 1.982, 8.326], [0.433, 1.247, 6.264], [5.031, 0.62, 6.216], [8.786, 10.09, 6.654], [9.935, 2.112, 15.52], [9.861, 1.726, 12.233], [3.628, 9.63, 12.269], [1.553, 7.498, 9.158], [9.752, 8.802, 6.391], [9.444, 0.815, 5.802], [1.853, 4.984, 5.825], [2.595, 3.691, 11.753], [0.234, 5.129, 10.448], [8.498, 4.686, 15.194], [8.085, 2.898, 10.534], [1.167, 10.438, 12.209], [7.05, 1.769, 10.978], [5.588, 2.343, 10.575], [0.121, 3.906, 9.395], [8.699, 10.322, 8.269], [7.525, 8.296, 9.55], [5.133, 8.457, 10.627], [3.68, 7.002, 12.294], [0.428, 6.604, 9.835], [1.133, 1.689, 10.049], [2.088, 3.343, 7.759], [1.353, 4.728, 11.536], [8.384, 9.69, 9.702], [4.599, 3.075, 9.488], [6.853, 5.205, 11.326], [4.026, 5.734, 17.404], [5.295, 6.881, 6.79], [2.066, 1.94, 17.546], [8.494, 0.408, 23.343], [8.166, 9.158, 21.53], [5.085, 5.557, 19.15], [7.295, 9.208, 19.073], [1.288, 7.001, 15.824], [10.935, 0.413, 23.292], [5.638, 9.165, 21.334], [1.838, 0.176, 19.699], [0.595, 3.514, 18.025], [1.804, 3.908, 21.819], [3.243, 3.907, 23.345], [5.685, 7.413, 23.292], [9.64, 5.659, 22.919], [6.886, 4.033, 19.647], [8.494, 3.908, 23.347], [2.917, 2.158, 21.531], [5.978, 2.198, 19.099], [5.298, 0.089, 16.231], [9.542, 4.22, 19.029], [5.668, 5.688, 15.893], [3.648, 9.818, 17.305], [3.244, 0.408, 23.345], [7.022, 4.215, 15.617], [6.518, 9.99, 14.731], [4.45, 0.68, 19.471], [8.166, 2.16, 21.532], [4.389, 5.658, 22.92], [4.39, 9.157, 22.919], [7.054, 3.91, 21.82], [1.395, 4.777, 16.889], [8.372, 5.706, 18.713], [10.901, 8.999, 19.066], [2.916, 9.158, 21.53], [9.106, 9.801, 18.85], [3.718, 5.869, 14.992], [9.572, 8.118, 15.386], [5.789, 1.723, 17.185], [7.062, 0.596, 19.751], [1.739, 3.605, 19.684], [1.72, 9.442, 14.642], [0.338, 7.797, 12.886], [2.932, 2.013, 19.3], [1.803, 0.409, 21.819], [9.64, 2.159, 22.92], [10.935, 3.914, 23.289], [10.889, 2.166, 21.335], [2.03, 7.887, 19.582], [8.495, 7.408, 23.344], [1.804, 7.409, 21.817], [9.64, 9.158, 22.919], [3.244, 7.407, 23.343], [10.888, 9.168, 21.333], [10.888, 5.667, 21.334], [3.644, 9.171, 19.293], [8.94, 9.895, 13.074], [6.536, 5.702, 17.792], [7.766, 8.492, 14.461], [2.916, 5.657, 21.53], [2.014, 0.272, 16.272], [7.054, 7.409, 21.819], [6.671, 7.289, 15.536], [7.053, 0.408, 21.818], [7.272, 1.536, 12.59], [8.167, 5.658, 21.533], [10.935, 7.414, 23.29], [7.447, 7.282, 19.72], [4.389, 2.158, 22.921], [5.639, 2.164, 21.336], [5.684, 3.913, 23.292], [5.685, 0.41, 23.291], [5.638, 5.667, 21.335], [2.595, 5.866, 16.332], [0.693, 8.068, 14.531], [8.39, 5.434, 13.737], [2.012, 2.289, 12.362], [7.351, 7.552, 12.74], [10.181, 6.951, 16.618], [10.311, 9.195, 12.092], [4.737, 7.56, 19.325], [5.863, 9.956, 12.557], [6.367, 9.39, 17.428], [8.73, 1.294, 14.767], [2.629, 10.366, 13.474], [9.885, 7.198, 18.326], [9.019, 5.616, 16.491], [9.804, 2.168, 17.129], [3.637, 0.511, 14.863], [9.417, 1.576, 19.459], [4.105, 5.722, 13.304]]}, "run_times": ["melt and quench of 2 cells with the learned potential PET-MAD, 64 runs (162 atoms): 2,179 to 6,500 s each on 4 vCPUs (AMD EPYC, Intel Xeon).", "r²SCAN relaxation, 127 runs (162 atoms): 92 to 948 s each on 16 vCPUs (AMD EPYC, Intel Xeon).", "HSE06 single point, 4 runs (162 atoms): 328 to 1,134 s each on 16 vCPUs (AMD EPYC, Intel Xeon)."]}